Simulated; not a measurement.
{"formula": "CdZn3Se4", "space_group": "P-43m", "property": "point defect", "of": {"defect": "In on Cd's site"}, "method": {"name": "HSE06 supercell at one k-point, with the atoms held where r²SCAN left them after a search in PBEsol, and corrected for its size", "program": "VASP 6.6.1, with our DFT code for the band gap and the permittivities, and pydefect 0.10.1 for the correction", "known_error": "Twenty donors' levels were 0.13 eV from measured ones on average, but the eight deeper than 0.1 eV were 0.3 off and the worst 1.2."}, "notes": ["Charges from +1 to −1 were calculated, in a supercell of 48 atoms whose images lie 10.0 Å apart. There, at one mean-value k-point, away from Γ, VASP relaxed twelve defect structures with PBEsol, and then, with r²SCAN, the best at each charge that the defect held. A relaxation stops, often at its first step in the second functional, once it is predicted to gain under 4 meV more in the first or 8 meV in the second, and that gain is counted. One that runs out of steps may have up to 50 meV left. The size correction (after Kumagai and Oba) uses a static permittivity of 9.7.", "Only the nearest neighbours are listed, so longer bonds may be left out.", "A shallow level's depth isn't the hybrid's own, since the model takes its mass and permittivity from the study in r²SCAN.", "The remaining notes are on the crystal's structure and ground state.", "The gap in r²SCAN is typically 20 to 30% too narrow, by our tests."], "caution": "The crystal's structure or ground state is in some doubt; see the notes after the results.", "structure": {"cell": {"a": 5.783}, "sites": [["Cd", "1a", 0, 0, 0], ["Zn", "3c", 0, 0.5, 0.5], ["Se", "4e", 0.2615, 0.2615, 0.2615]], "relaxed_in": "r²SCAN", "starting_structure": "a calculated one from the Materials Project"}, "values": {"host_band_gap_eV": 2.1, "stable_charges": [1, 0], "transition_levels": [{"charges": "+1/0", "above_valence_band_eV": 2.08, "below_conduction_band_eV": 0.02, "kind": "shallow donor"}]}, "ground_state": {"method": "r²SCAN", "program": "our DFT code", "energy_above_hull_meV_per_atom": 14, "magnetic_order": "none"}, "notes_on_the_results": {"notes": ["VASP then ran HSE06 on two of the defect's structures and on the perfect cell, with the atoms held. Those are the states that were stable in r²SCAN or might become so, and the hybrid hasn't tested any other charge. The valence-band top is the perfect cell's highest level, moved by r²SCAN's step from its k-point to the true top, and the gap of 2.1 eV is HSE06's by our DFT code.", "As the Fermi level rises through the gap, the defect's charge goes from +1 to 0. (+1/0) is shallow: no deeper state of its electron was found, and a hydrogen-like model with a calculated band mass of 0.13 free-electron masses binds it by roughly 0.019 eV. No negative state was found to be stable in the gap.", "Counting from the valence-band top, the study from r²SCAN's energies, in the same gap, has (+1/0) shallow, about 0.019 eV from the conduction-band bottom by a hydrogen-like model.", "At a charge of +1, it has 4 Se at 2.57 Å, where Cd had 4 Se at 2.62 Å.", "The remaining notes are on the crystal's structure and ground state.", "Learned potentials relaxed some other structures of this formula and put them higher, and DFT didn't calculate them, so one may still be lower."]}, "run_times": {"this_property": ["Our DFT code, r²SCAN single point (8 atoms, 54 k-points): 6 s on 4 vCPUs (Intel Xeon).", "Our DFT code, HSE06 single point (8 atoms, 54 k-points): 16 s on 16 vCPUs (Intel Xeon).", "Our DFT code, r²SCAN single point with band energies (8 atoms, 5×5×5 k-mesh, bands at 4 k-points): 6 s on 4 vCPUs (Intel Xeon).", "Our DFT code, r²SCAN DFPT Γ-point phonons, permittivity and Born charges with their ground state (8 atoms, 5×5×5 k-mesh, 7×7×7 k-mesh for the density and further k-points of its own for the field's response): 54 s on 16 vCPUs (Intel Xeon).", "pydefect, finite-size charge corrections, 16 runs: 2 to 4 s each on 4 vCPUs (AMD EPYC), summing to 39 s.", "Its runs, timed or not, include those on the perfect crystal, and the semilocal search for the defect's structures."]}}